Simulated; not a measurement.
{"material": "an amorphous solid of 32.9% BaO, 13.3% Bi₂O₃, 53.8% SiO₂ by moles", "nominal_atomic_percent": {"Ba": 11.19, "Bi": 9.08, "O": 61.42, "Si": 18.3}, "how_its_cells_were_made": "The learned potential PET-MAD-S 1.6 cooled 6 melts of about 98 atoms (starting temperature 4000 to 4500 K) at 87 to 99 K/ps, with its pressure corrected to DFT's, to 45% of their starting temperature, and then to 300 K in a few ps. VASP, in r²SCAN+rVV10 without spin, then relaxed each glass's atoms and volume at 0 K. Springs kept the hot anions from pairing. So fast a quench leaves more disorder than a real glass has, and the composition may really crystallise or unmix.", "cell": "Number 5 of 6. One cell's values scatter about the glass's.", "atoms_in_the_cell": {"Ba": 11, "Bi": 8, "O": 59, "Si": 18}, "structure": {"method": "A learned potential's quench, last relaxed in r²SCAN+rVV10 by our DFT code.", "cubic_cell_side_angstrom": 11.546, "positions_angstrom": {"Ba": [[1.01, 5.93, 0.61], [1.41, 1.11, 6.57], [2.33, 8.56, 3.9], [9.24, 6.8, 6.72], [0.28, 1.81, 0.04], [8.42, 10.79, 5.98], [9.15, 2.72, 8.33], [3.1, 4.27, 3.88], [9.27, 8.11, 10.65], [1.03, 7.83, 8.08], [8.51, 3.98, 0.46]], "Bi": [[4.12, 1.87, 9.46], [8.88, 10.7, 2.18], [3.25, 4.75, 7.83], [5.69, 2.02, 6.17], [3.31, 0.5, 3.25], [5.9, 0.78, 0.57], [4.26, 8.81, 11.4], [8.77, 3.27, 4.94]], "O": [[7.75, 6.5, 2.65], [5.33, 5.68, 2.25], [6.24, 5.87, 11.27], [1.36, 11.14, 4.34], [8.37, 4.51, 6.45], [11.23, 4.46, 7.76], [1.67, 4.01, 6.06], [5.0, 7.32, 7.04], [6.83, 6.82, 8.87], [9.86, 6.11, 1.17], [8.86, 1.51, 10.79], [6.53, 3.13, 4.19], [6.24, 0.62, 4.66], [7.83, 10.68, 0.04], [3.74, 1.47, 0.37], [3.75, 6.6, 0.29], [5.13, 1.63, 2.51], [5.41, 0.21, 7.72], [5.57, 8.18, 2.67], [2.87, 9.34, 9.8], [0.0, 0.98, 2.38], [3.53, 1.67, 4.91], [5.17, 11.13, 10.31], [0.39, 7.52, 5.54], [5.03, 4.75, 9.15], [7.58, 11.31, 9.09], [10.25, 10.8, 4.0], [10.97, 5.13, 5.14], [2.64, 3.18, 10.44], [2.62, 9.06, 1.17], [0.42, 9.95, 2.16], [2.13, 3.41, 1.49], [9.09, 8.57, 1.73], [10.85, 4.07, 10.41], [7.65, 4.39, 9.7], [4.74, 4.8, 6.2], [7.38, 8.51, 6.83], [6.17, 6.52, 4.71], [5.8, 9.23, 8.78], [5.34, 10.47, 1.46], [10.42, 0.32, 7.67], [0.74, 10.36, 8.77], [7.22, 10.08, 3.39], [10.15, 9.15, 8.0], [1.33, 10.88, 11.32], [10.01, 10.79, 10.08], [10.07, 7.04, 3.73], [10.87, 2.67, 5.95], [3.56, 6.69, 4.9], [1.3, 5.67, 9.47], [3.33, 2.69, 7.71], [4.58, 3.99, 0.55], [1.06, 6.22, 3.25], [2.5, 0.52, 9.23], [10.4, 6.45, 9.13], [7.67, 1.35, 2.4], [0.29, 8.42, 11.48], [7.95, 1.8, 6.27], [4.44, 10.24, 3.88]], "Si": [[5.69, 9.81, 2.94], [10.64, 10.56, 8.55], [9.26, 7.08, 2.31], [3.24, 3.04, 0.41], [6.47, 1.68, 3.44], [11.5, 6.5, 4.37], [11.33, 5.14, 9.28], [8.56, 11.53, 10.42], [4.88, 6.34, 5.71], [0.11, 11.21, 3.27], [1.09, 9.52, 0.74], [6.41, 5.39, 9.63], [1.96, 10.68, 9.81], [6.23, 6.75, 3.11], [4.93, 5.57, 0.66], [0.08, 4.07, 6.21], [6.27, 7.99, 7.82], [5.98, 10.86, 8.93]]}}, "density": {"method": "The volume that VASP's r²SCAN+rVV10 gave after the learned potential's quench.", "known_error": "It was 4% from the measured density (root mean square) in 45 oxide glasses and dense films.", "g_per_cm3": 5.0}, "thermal_conductivity": {"method": "Calculated by the harmonic theory of Allen and Feldman, in r²SCAN+rVV10 without spin, by our plane-wave PAW DFT code. That relaxed the cell's atoms again at its volume, to 0.003 eV/Å, and found its force constants by perturbation theory, at 500 eV and Γ. They were interpolated to 4×4×4 wavevectors, with the long-ranged forces of the Born charges. A mode's diffusivity sums its couplings to the others by the heat flux, and we gave that sum's delta function a Gaussian's standard deviation of 1.1 meV, which is four spacings of the lower half of the modes. The modes have Bose–Einstein statistics, and the structure is frozen at every temperature. Anharmonicity, the long free paths of sound waves, any electrons' heat and a film's interfaces are left out.", "known_error": "It usually reads low, and it failed its check on films. For about 55 bulk oxide glasses at room temperature, it gave a median 0.8 of the measured value, and 0.65 to 1.1 for eight in ten. About a quarter of those were measured as diffusivities, which we multiplied by our own heat capacities. For 19 oxide and nitride films the median was 0.8 too, but that range was 0.5 to 1.6, and it predicted the changes between one laboratory's films no better than assuming none. In–Zn and In–Ga–Zn oxides read 0.45 to 0.75, and no oxide of Hf or Zr could be checked. Other temperatures are nearly unchecked, and the cold values can be much lower still, as Si₃N₄'s was at 100 K.", "at_300_k_w_per_m_k": 0.453, "along_x_y_and_z_at_300_k_w_per_m_k": [0.44, 0.441, 0.477], "by_temperature_w_per_m_k": {"100 K": 0.272, "150 K": 0.343, "200 K": 0.392, "250 K": 0.427, "300 K": 0.453, "400 K": 0.488, "500 K": 0.51, "600 K": 0.525}}, "dielectric_response": {"method": "Perturbation theory in r²SCAN+rVV10 by our DFT code, on a shifted 2×2×2 mesh, with the ions' part from the harmonic modes at Γ. One soft mode can dominate that part in a cell.", "known_error": "These weren't themselves checked against measurements. In 356 oxide cells both constants were a median 2% above those of a method in VASP, whose static constant erred by about 25% against measured oxides. That one was 1.6 to 1.8 times too high for five of nine films with much La or Zr, and only 0.4 to 0.6 of the four highest measured constants, those of Nb₂O₅, SrTa₂O₆, LaLuO₃ and a bismuth borate.", "electronic_dielectric_constant": 3.17, "static_dielectric_constant": 12.6, "mean_born_charges_e": {"Ba": 2.71, "Bi": 3.65, "O": -1.97, "Si": 3.17}}, "run_times": ["r²SCAN+rVV10 relaxation, perturbation theory with a field and Allen–Feldman sums in our DFT code (96 atoms): 476 s on 16 vCPUs (AMD EPYC)."]}